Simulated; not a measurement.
{"formula": "Cu8Zn2Ga", "space_group": "Immm", "property": "orbital make-up of the electronic states", "method": {"name": "r²SCAN, with Löwdin's projections of the states", "program": "our DFT code", "known_error": "In our tests on 61 crystals, our DFT code and VASP agreed within 0.05 eV on a centre and 1 point on a share nine times in ten, but another choice of orbitals often changes a share by 10 to 60% of itself, and typically moves a centre by 0.1 eV, or by 0.3 for an early metal's d and 0.7 for a metal's p."}, "notes": ["Our DFT code projects the states on free atoms' orbitals, made orthogonal by Löwdin's method, and our own script averages over energy, so counts and shares are approximate.", "A shell's centre is the mean energy of the middle 80% of its filled states, over all its element's atoms, and its marks are the means around their 10% and 90% points. Its count includes its share of the bonds, so a formally empty shell has one too.", "In our tests against measurement (in arXiv:1505.05245 and arXiv:2007.11150), r²SCAN put the d states of Zn and Cd 1.6 to 3.2 eV too high.", "Energies are from the Fermi level, and states are counted down to −12 eV, or −17 for Zn 3d, Ga 4s and Ga 4p. A shell may have gaps between its marks, so its centre is a mean and needn't be a level. Weight in a distant band can pull a mark far out, and the centre too.", "Densities of states are of both spins, and are converged to about 5%, except beside narrow peaks and in dips. Those at the Fermi level are averaged over about 0.1 eV, so beside a steep edge they take in its tail."], "caution": "Some of these results are doubtful; see the notes after them.", "structure": {"cell": {"a": 3.546, "b": 7.502, "c": 10.511}, "sites": [["Cu", "4g", 0, 0.239, 0], ["Cu", "4i", 0, 0, 0.1755], ["Cu", "8l", 0, 0.2527, 0.3323], ["Zn", "4j", 0.5, 0, 0.3546], ["Ga", "2b", 0, 0.5, 0.5]], "relaxed_in": "r²SCAN", "starting_structure": "a calculated one from the Alexandria database"}, "values": {"filled_shells": {"Cu 3d": {"electrons_per_atom": 9.8, "centre_eV": -3.26, "lower_mark_eV": -4.6, "upper_mark_eV": -2.2}, "Zn 3d": {"electrons_per_atom": 10.0, "centre_eV": -7.48, "lower_mark_eV": -7.6, "upper_mark_eV": -7.0}, "Ga 4s": {"electrons_per_atom": 1.4, "centre_eV": -7.23, "lower_mark_eV": -10.2, "upper_mark_eV": -1.3}, "Ga 4p": {"electrons_per_atom": 3.0, "centre_eV": -4.11, "lower_mark_eV": -7.6, "upper_mark_eV": -0.6}}, "states_at_the_fermi_level_per_eV_per_atom": 0.31, "mean_states_per_eV_per_atom_in_ranges_from_the_fermi_level": {"−1.5 to 0 eV": 0.31, "−0.3 to 0 eV": 0.32, "0 to 0.3 eV": 0.29, "0 to 1.5 eV": 0.26}, "shares_at_the_fermi_level_percent": {"Cu 3d": 25, "Ga 4p": 16, "Ga 4s": 3, "the rest": 56}, "states_at_the_fermi_level_per_eV_per_atom_of_its_element": {"Cu 3d": 0.11, "Zn 3d": 0.008, "Ga 4s": 0.098, "Ga 4p": 0.54}}, "ground_state": {"method": "r²SCAN", "program": "our DFT code", "energy_above_hull_meV_per_atom": 81, "magnetic_order": "none"}, "notes_on_the_results": {"notes": ["Within 1.5 eV of the Fermi level the density of states, per eV and atom and averaged over about 0.1 eV, is highest (0.38) at the lower end of that range. Within 1.5 eV of the Fermi level it is lowest (0.20) at +1.30 eV.", "The rest of the states lies in shells that aren't named, such as most elements' outer s, or in no orbital, as between the atoms. At the Fermi level it is so large that the named shells are a poor description. Most metals' empty p shells aren't projected on, so their neighbours' counts and shares take in part of that weight."]}, "run_times": {"this_property": ["Our DFT code, r²SCAN single point with density of states (11 atoms, 11×11×11 k-mesh, 20×20×20 k-mesh for the density of states): 2.3 min on 16 vCPUs (Intel Xeon)."]}}